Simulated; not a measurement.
{"formula": "KLiBeF4", "space_group": "P6_3", "property": "Seebeck coefficient against doping and temperature", "of": {"carriers": "electrons"}, "method": {"name": "Boltzmann equation at a constant relaxation time, on HSE06's bands with spin–orbit coupling, as our own script fitted them to its levels and r²SCAN's", "program": "The DFT code and BoltzTraP2 26.3.1", "known_error": "In our only tests with gaps over 1 eV in r²SCAN, on three oxides and TiCoSb, whose gaps reach 2.2 eV, it fell short of all 14 measured coefficients, typically by a third. Our checks add no k-points between the lines that a note describes, so a value can occasionally be off by several times what they show, above all where many bands cross near an edge, as in a supercell."}, "notes": ["Each mass is that of one parabolic band with as many electrons and the same conductivity or Seebeck coefficient.", "The values without an axis are for grains of all orientations side by side.", "While one sign of carrier conducts, the coefficient depends on how the relaxation time changes with energy, and not on its length. The second set of values has scattering in proportion to the density of states, which in doped crystals missed measurements by more, nearly always falling short, and sometimes had the wrong sign.", "The highest power factor is sought among the dopings of 10¹⁷ to 10²¹ per cm³ that give the coefficient the carriers' own sign, and leave the Fermi level within 0.5 eV of the gap.", "Doping only moves the Fermi level in the static crystal's bands, which is crude at 10²¹ per cm³. Phonon drag and polarons are left out, and whether the crystal can be so doped or so heated isn't calculated.", "The remaining notes are on the crystal's structure and ground state.", "The gap of a halide in r²SCAN is typically 25 to 35% too narrow, by our tests."], "caution": "Some of these results are doubtful; see the notes after them.", "values": {"net_doping_per_cm3": [1e+18, 1e+19, 1e+20, 1e+21], "seebeck_coefficient_microvolt_per_K": {"300 K": [-439, -245, -86, null], "600 K": [-528, -332, -150, null], "900 K": [-582, -384, -196, null]}, "seebeck_coefficient_with_scattering_by_density_of_states_microvolt_per_K": {"300 K": [-395, -205, -60, null], "600 K": [-483, -287, -113, null], "900 K": [-534, -338, -153, null]}, "seebeck_coefficient_by_axis_microvolt_per_K": {"a": {"300 K": [-439, -245, -86, null], "600 K": [-528, -332, -150, null], "900 K": [-581, -384, -195, null]}, "c": {"300 K": [-439, -246, -87, null], "600 K": [-529, -332, -150, null], "900 K": [-582, -384, -196, null]}}, "conductivity_over_relaxation_time_1e18_per_ohm_m_s": {"300 K": [0.043, 0.43, 4.2, null], "600 K": [0.042, 0.42, 4.1, null], "900 K": [0.041, 0.41, 4.1, null]}, "conductivity_over_relaxation_time_by_axis_1e18_per_ohm_m_s": {"a": {"300 K": [0.044, 0.43, 4.3, null], "600 K": [0.043, 0.43, 4.2, null], "900 K": [0.042, 0.42, 4.1, null]}, "c": {"300 K": [0.041, 0.41, 4.1, null], "600 K": [0.041, 0.4, 4.0, null], "900 K": [0.04, 0.4, 3.9, null]}}, "fermi_level_above_the_conduction_band_bottom_eV": {"300 K": [-0.07, 0.0, 0.11, null], "600 K": [-0.19, -0.06, 0.1, null], "900 K": [-0.33, -0.15, 0.06, null]}, "conductivity_mass_in_electron_masses": {"300 K": [0.66, 0.66, 0.67, null], "600 K": [0.67, 0.67, 0.68, null], "900 K": [0.68, 0.68, 0.69, null]}, "seebeck_mass_in_electron_masses": {"300 K": [0.65, 0.65, 0.65, null], "600 K": [0.66, 0.66, 0.66, null], "900 K": [0.66, 0.66, 0.66, null]}, "highest_power_factor_over_relaxation_time_1e10_W_per_m_K2_s": {"300 K": 3.4, "600 K": 9.4, "900 K": 17}, "doping_at_that_power_factor_per_cm3": {"300 K": 4e+19, "600 K": 1e+20, "900 K": 3e+20}, "seebeck_coefficient_at_that_power_factor_microvolt_per_K": {"300 K": -136, "600 K": -132, "900 K": -131}, "gap_of_these_bands_eV": 9.2}, "structure": {"cell": {"a": 5.016, "c": 8.602}, "sites": [["K", "2a", 0, 0, 0], ["Li", "2b", "1/3", "2/3", 0.1949], ["Be", "2b", "1/3", "2/3", 0.8028], ["F", "2b", "1/3", "2/3", 0.9832], ["F", "6c", 0.0395, 0.6654, 0.7472]], "relaxed_in": "r²SCAN", "starting_structure": "a calculated one from the Materials Project"}, "ground_state": {"method": "r²SCAN", "program": "dft", "energy_above_hull_meV_per_atom": 0, "magnetic_order": "none"}, "notes_on_the_results": {"notes": ["The bands are r²SCAN's, corrected by a fit to HSE06's own levels at 40 k-points. Near the edges the fit misses a point that is left out of it by about 1 meV, on average.", "The bands have a gap of 9.20 eV, against a gap of 7.80 eV in r²SCAN with spin–orbit coupling.", "Within 0.3 eV of their bottom, the conduction bands have minima at Γ (one valley).", "The sums count the calculated bands' states within 1.2 eV of the band edges, with BoltzTraP2's limit on the Fermi function's argument (fd._FD_XMAX) set to 60. For the second set, our script finds the mean squared velocity at each energy in bins of 0.005 meV, on up to eight randomly shifted k-meshes.", "BoltzTraP2 interpolated the bands from 187 k-points that symmetry leaves distinct, and misses further points near the edges by about 1 meV. The crystal's lattice planes lie up to 8.6 Å apart, so each k-point near a band edge was put on a line of 20 across the zone, at right angles to those planes. As a check, the sums were repeated with lines of half as many, and with a Fourier series that is smoother from one line to the next, each time with other random shifts. That changes the given tables of Seebeck coefficients and conductivities by 4% or less, with a coefficient's size taken as at least 86 μV/K and at most 500.", "A null Seebeck coefficient at one doping is where the Fermi level would lie over 0.5 eV beyond the gap, which wasn't calculated."]}, "run_times": {"this_property": ["r²SCAN+SOC single point with band energies, 3 runs (14 atoms, 75 k-points): from 11 s (bands at 8 k-points) to 25 s (bands at 43 k-points) on 16 vCPUs (Intel Xeon), summing to 54 s.", "Gaussian-process model of a hybrid's correction to the bands, 3 runs: 1 to 2 s each on 4 vCPUs (AMD EPYC), summing to 4 s.", "HSE06+SOC single point with band energies, 2 runs (14 atoms, 32 k-points, light settings): 3.3 min (bands at 14 k-points) and 6.1 min (bands at 18 k-points) on 16 vCPUs (Intel Xeon).", "r²SCAN+SOC single point with band energies (14 atoms, 75 k-points, bands at 142 k-points): 89 s on 16 vCPUs (Intel Xeon).", "BoltzTraP2, band interpolation and Boltzmann transport, 3 runs (14 atoms, 32 bands): from 45 s (102 irreducible k-points) to 70 s (187 irreducible k-points) on 4 vCPUs (AMD EPYC), summing to 2.8 min.", "BoltzTraP2, band interpolation and search for valleys (14 atoms, 32 bands, 51 irreducible k-points): 3 s on 4 vCPUs (AMD EPYC).", "Together these used 3.3 vCPU-hours."]}}